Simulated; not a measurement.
{"formula": "Au3SnBi2", "space_group": "Cmcm", "property": "optical response and colour of a metal", "method": {"name": "r²SCAN+rVV10", "program": "dft", "known_error": "In our tests on 21 metals, its reflectance near 633 nm missed the measured one by 4 percentage points in the median, but by 19 to 28 in copper, TiN and AuAl₂, and in an earlier test by 38 in VN."}, "notes": ["The spectrum is that of independent particles, without local fields or spin–orbit coupling. The free electrons' damping isn't calculated, but taken as 0.1 eV. The transitions between bands are smeared by 0.1 eV, and their lifetimes, which would smooth peaks and dips, are left out.", "A reflectance is a flat surface's at normal incidence, and the colour is that of its mirror reflection in daylight. They and ε are means over polarisations. The film is free-standing and has that mean ε, and the sunlight is AM1.5G. The sphere is far smaller than the wavelength, and a value for a range is a mean over photon energy. The dip is the lowest clear local minimum from 390 to 750 nm, and its place is only rough.", "r²SCAN+rVV10 puts the filled d bands of Au too high, so any transitions from them begin too low, in a true metal by some tenths of an eV.", "The lowest plasmon is taken as the first energy at which ε₁ rises through zero with an ε₂ under 2, or under 5 if that zero is sharp. The strongest peak of energy loss can lie far higher. Over 8 eV ε₁ often grazes zero, so the plasmon can be many eV wide, and another zero could have counted. Its energy hasn't been tested against measurement."], "structure": {"cell": {"a": 13.603, "b": 7.736, "c": 5.554}, "sites": [["Au", "4a", 0, 0, 0], ["Au", "8e", 0.3481, 0, 0], ["Sn", "4c", 0, 0.3241, 0.25], ["Bi", "8g", 0.1718, 0.8377, 0.25]], "relaxed_in": "r²SCAN+rVV10", "starting_structure": "a calculated one from the Alexandria database"}, "values": {"unscreened_plasma_energy_of_free_electrons_eV": 5.91, "least_unscreened_plasma_energy_over_polarisations_eV": 5.73, "polarisation_of_plasmon_and_onset": "none, as they are those of the mean ε", "lowest_plasmon_eV": 11.21, "interband_onset_eV": null, "reflectance_percent": {"450 nm": 62, "550 nm": 66, "633 nm": 69, "650 nm": 70}, "permittivity_at_633_nm": {"ε1": -13, "ε2": 18}, "dip_in_reflectance": {"wavelength_nm": 420, "reflectance_percent": 60}, "interband_ε2": {"0.5 eV": 132, "0.75 eV": 66, "1 eV": 38, "1.25 eV": 25, "1.5 eV": 19, "2 eV": 17, "3 eV": 13, "5 eV": 5.3}, "plasmonic_quality_−ε1/ε2_at_633_nm": 0.73, "colour_CIELAB": {"L*": 85, "a*": 0, "b*": 3, "C*": 3}, "sunlight_absorbed_by_an_opaque_piece_percent": 25, "daylight_through_a_10_nm_film_percent": 23, "width_of_hyperbolic_range_eV": 0.0, "absorption_of_a_small_sphere_in_water_um2_per_um3": {"400 to 700 nm": 15, "700 to 1350 nm": 3.2}, "mean_interband_ε2_from_800_to_2500_nm": 48}, "ground_state": {"method": "r²SCAN+rVV10", "program": "dft", "energy_above_hull_meV_per_atom": 0, "magnetic_order": "none"}, "notes_on_the_results": {"notes": ["The free electrons' plasma energy is 5.91 eV (5.7 along a, 6.0 along b and 6.0 along c). With the transitions between bands, the lowest plasmon lies at 11.21 eV, where the mean ε₁ rises through zero and ε₂, with the free electrons' part, is 1.3.", "The mean ε₂ of the transitions between bands is already over 1 at 0.3 eV, the lowest energy that is looked at, so no onset is given. A clear window, in which it stays under 1 just above the plasmon, is looked for only where the plasmon lies under 5 eV.", "At 633 nm, by axis, ε is −17 + 17i along a, −14 + 18i along b and −8.0 + 19i along c. Depending on the polarisation, it reflects 74% along a, 70% along b and 62% along c, a contrast of 12 points.", "The absorption of a small sphere of it in water has no strong, clear peak between 0.5 and 5 eV, but rises to 102 μm² per μm³ by 5 eV. The sphere's plasmon needs ε₁ near −3.5 and a small ε₂."]}, "run_times": {"this_property": ["r²SCAN+rVV10 single point with independent-particle optics (12 atoms, 192 k-points, 48-point k-mesh for the optics, 185 bands, k·p interpolation between the k-points): 36 s on 16 vCPUs (AMD EPYC)."]}}